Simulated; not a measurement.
{"material": "amorphous Si₀.₈Ti₀.₂O₂ on monolayer MoTe₂", "family": "amorphous insulators on monolayer channels", "design": {"channel": "MoTe2", "host": "Si", "guest": "Ti", "share": 0.2, "nitrogen": 0}, "what": "one periodic stack of amorphous Si₀.₈Ti₀.₂O₂ and monolayer MoTe₂, with two interfaces", "formula": "Mo12Ti10H8O104Si40Te24", "method": "A stack is periodic, with one perfect trigonal prismatic sheet of 12 formula units between the two faces of a film of the insulator. The film was melted and quenched alone by the learned potential PET-MAD, with every mass set to 25 u, and four hydrogens on each face, which extra anions balance (two H₂O in an oxide). Restraints kept it within 21 Å, the anions apart, and each hydrogen on an anion near its face. That potential, with D3's dispersion, laid the sheet on the film and set the stack's height. Then r²SCAN+rVV10 relaxed its atoms for up to about eight steps at Γ, and r²SCAN at one other k-point lined up the sheet and the film's middle by the potentials at their atoms. The insulator's edges are medians over 6 cells of the glass alone, which PET-MAD quenched and r²SCAN relaxed. They are from PBE0 with 1/ε∞ of exact exchange, in one snapshot of PET-MAD's zero-point and 300 K vibrations. The sheet is cut from the 2H crystal, as r²SCAN+rVV10 relaxes that. Its edges are the free sheet's in HSE06, each moved as spin–orbit coupling moves r²SCAN's. The code is our DFT code, but for the crystal, the spin–orbit shifts and the glass's ε∞, which are VASP's.", "check_against_measurements": {"summary": "This method failed its check, against 20 barriers for holes by photoemission on MoS₂ and WS₂ of one or more layers. A change of insulator was 1.31 eV off (root mean square), where 0.5 was allowed and predicting no change gives 1.28. The values were 1.0 eV off, and the worst, one each of TiO₂ and ZnO, 2.5 eV. Three changes of channel on silica were 0.95 eV off, against 0.57. Six conduction edges by internal photoemission were from 0.4 eV too low to 1.4 eV too high. These figures are from before hydrogen was tethered to the anions in the melt. The channel's gap, which the barrier for electrons subtracts, is unchecked, as are the density, the permittivity and the bonds.", "properties": {}}, "caveats": ["The barriers rest on the dipoles of the film's faces, which the potential and the assumed amount of hydrogen set, and the standard errors leave that out. The potential feels no long-range field, and nothing keeps a film unpolarised. So a stack's barriers are for the film's middle, between faces whose own can differ by 2 eV. An insulator that is grown on a sheet may meet it quite differently, and its screening of the sheet's gap isn't included.", "A stack has a gap if r²SCAN gives it over 0.3 eV at its one k-point. The others are averaged in, and the mean is unsound if they are the majority.", "By our own rule, a cell is partly crystallised if its cations' strongest Bragg peak is over half a perfect crystal's. Glassy ones have 0.15 to 0.4 of it, and some lie between.", "The hybrid's gaps of these glasses can miss those of real films by about 2 eV either way. Silica's is 9.9 eV against a measured 8.9 (Afanas'ev and Stesmans, 2000).", "The quick quench leaves defects in some films, such as molecules of water, or silicon with under four anions."], "against_photoemission": "This very pair wasn't compared. In the check's SiO₂ on multilayer MoTe₂, the insulator's conduction edge over the channel's valence edge is 0.28 eV below one group's measured value. This design may miss by another amount.", "this_stack": {"electron_barrier_ev": 0.929, "hole_barrier_ev": 5.458, "r2scan_gap_at_one_k_point_ev": 0.132}, "mean_of_all_stacks": {"electron_barrier_ev": 1.187, "hole_barrier_ev": 5.197, "percent_with_a_gap": 50.0}, "partly_crystallised": false, "strongest_bragg_peak_of_the_cations": 0.194, "closest_pair_across_without_hydrogen": {"atoms": "Te–O", "angstrom": 3.21}, "hydrogens_on_no_anion": 0, "oxygens_with_two_or_more_hydrogens": 0, "silicons_with_under_four_anions": 0, "quench_ps": 13.8, "structure_from_learned_potential": {"lattice_angstrom": [[12.271, 0.0, 0.0], [-6.135, 10.627, 0.0], [0.0, 0.0, 27.93]], "sites_fractional": [["Mo", 0.1581, 0.6576, 0.0593], ["Te", 0.8239, 0.3234, 0.9954], ["Te", 0.8258, 0.3241, 0.1239], ["Mo", 0.3248, 0.9911, 0.0598], ["Te", 0.9901, 0.6559, 0.995], ["Te", 0.9922, 0.6583, 0.1234], ["Mo", 0.1579, 0.158, 0.0597], ["Te", 0.8229, 0.8229, 0.9955], ["Te", 0.8263, 0.8244, 0.1247], ["Mo", 0.3253, 0.4906, 0.0605], ["Te", 0.9906, 0.1569, 0.9957], ["Te", 0.9921, 0.1581, 0.1242], ["Mo", 0.4912, 0.824, 0.0605], ["Te", 0.1591, 0.4904, 0.9955], ["Te", 0.1577, 0.4913, 0.1239], ["Mo", 0.4903, 0.3225, 0.0614], ["Te", 0.1581, 0.991, 0.9952], ["Te", 0.1565, 0.9905, 0.1232], ["Mo", 0.6581, 0.6579, 0.0611], ["Te", 0.3259, 0.3243, 0.9962], ["Te", 0.3235, 0.3231, 0.1252], ["Mo", 0.8251, 0.9905, 0.0603], ["Te", 0.4918, 0.6573, 0.9964], ["Te", 0.4911, 0.6575, 0.1251], ["Mo", 0.6581, 0.1577, 0.0603], ["Te", 0.3255, 0.8246, 0.9956], ["Te", 0.3235, 0.8241, 0.1241], ["Mo", 0.8246, 0.4902, 0.06], ["Te", 0.492, 0.1581, 0.996], ["Te", 0.491, 0.1558, 0.1251], ["Mo", 0.9906, 0.8236, 0.0591], ["Te", 0.6553, 0.4891, 0.9978], ["Te", 0.6589, 0.4903, 0.1251], ["Mo", 0.9915, 0.324, 0.0596], ["Te", 0.6579, 0.9904, 0.9962], ["Te", 0.6584, 0.9909, 0.1244], ["O", 0.1384, 0.1164, 0.7335], ["Si", 0.6091, 0.6654, 0.5253], ["Si", 0.5657, 0.233, 0.5888], ["O", 0.2671, 0.698, 0.6781], ["O", 0.8786, 0.1956, 0.4853], ["Si", 0.6727, 0.6471, 0.4265], ["O", 0.4338, 0.8244, 0.4366], ["O", 0.2885, 0.3433, 0.7684], ["O", 0.6387, 0.7092, 0.4708], ["O", 0.9126, 0.9481, 0.7949], ["O", 0.3506, 0.5588, 0.7223], ["O", 0.2265, 0.64, 0.4158], ["O", 0.7407, 0.7507, 0.5539], ["O", 0.9772, 0.6572, 0.6492], ["O", 0.2221, 0.8501, 0.7292], ["O", 0.5523, 0.1822, 0.8301], ["Si", 0.021, 0.5534, 0.8006], ["Si", 0.3332, 0.1669, 0.4652], ["Si", 0.2349, 0.3504, 0.6402], ["O", 0.6082, 0.1725, 0.3873], ["O", 0.109, 0.2259, 0.6577], ["O", 0.1172, 0.4509, 0.3628], ["O", 0.629, 0.4827, 0.2483], ["O", 0.977, 0.5602, 0.7461], ["O", 0.9359, 0.0395, 0.8817], ["O", 0.0419, 0.8103, 0.3127], ["Si", 0.6159, 0.3013, 0.3705], ["O", 0.7169, 0.3357, 0.2251], ["Si", 0.3226, 0.8442, 0.6935], ["O", 0.0772, 0.6579, 0.5643], ["Si", 0.9714, 0.6762, 0.5924], ["Si", 0.8412, 0.1566, 0.6931], ["O", 0.9539, 0.7802, 0.7471], ["O", 0.9077, 0.0713, 0.7002], ["Si", 0.3343, 0.6899, 0.46], ["O", 0.4725, 0.2904, 0.591], ["O", 0.2372, 0.1675, 0.4258], ["O", 0.174, 0.8768, 0.395], ["O", 0.523, 0.4961, 0.7422], ["Ti", 0.2062, 0.8427, 0.7945], ["Ti", 0.3132, 0.1053, 0.2614], ["O", 0.481, 0.3012, 0.3734], ["Si", 0.1651, 0.9035, 0.4514], ["Si", 0.4393, 0.1119, 0.7909], ["Si", 0.6165, 0.3469, 0.2609], ["O", 0.361, 0.9668, 0.8101], ["O", 0.0728, 0.1881, 0.5201], ["O", 0.9163, 0.5475, 0.8377], ["Si", 0.7914, 0.2423, 0.5985], ["O", 0.954, 0.1811, 0.8091], ["O", 0.4745, 0.2317, 0.2519], ["O", 0.8714, 0.3733, 0.5688], ["O", 0.3467, 0.1687, 0.7853], ["O", 0.2087, 0.1652, 0.2466], ["O", 0.6685, 0.8739, 0.6077], ["O", 0.837, 0.5686, 0.5703], ["O", 0.9702, 0.5762, 0.408], ["Ti", 0.5717, 0.0136, 0.405], ["Si", 0.379, 0.4436, 0.728], ["O", 0.5185, 0.5056, 0.3285], ["O", 0.7278, 0.1324, 0.5589], ["Ti", 0.4943, 0.3503, 0.5283], ["Si", 0.5717, 0.0263, 0.7362], ["O", 0.1137, 0.3575, 0.4545], ["O", 0.4565, 0.8613, 0.588], ["O", 0.1533, 0.6797, 0.8119], ["O", 0.8396, 0.4732, 0.4856], ["O", 0.2526, 0.3217, 0.5852], ["O", 0.6978, 0.5113, 0.8007], ["O", 0.6751, 0.2513, 0.6251], ["Si", 0.3243, 0.6061, 0.6712], ["O", 0.8038, 0.6348, 0.3181], ["Si", 0.8071, 0.443, 0.5405], ["Si", 0.9399, 0.6676, 0.2962], ["O", 0.4555, 0.6819, 0.6419], ["O", 0.7566, 0.9601, 0.5194], ["Si", 0.9848, 0.0753, 0.8267], ["O", 0.9721, 0.5606, 0.3115], ["Si", 0.4623, 0.4242, 0.3771], ["O", 0.9016, 0.2693, 0.7322], ["O", 0.6682, 0.0915, 0.8834], ["O", 0.4595, 0.8901, 0.7187], ["O", 0.9105, 0.9749, 0.5872], ["Ti", 0.6223, 0.8071, 0.3433], ["O", 0.0287, 0.4255, 0.8038], ["O", 0.3565, 0.5715, 0.4566], ["O", 0.7962, 0.6349, 0.4375], ["Si", 0.835, 0.5256, 0.4318], ["O", 0.1159, 0.9009, 0.8247], ["Si", 0.6697, 0.5722, 0.7535], ["Si", 0.8046, 0.5798, 0.8421], ["O", 0.479, 0.0868, 0.5765], ["Ti", 0.3494, 0.7817, 0.3693], ["O", 0.4816, 0.2683, 0.4701], ["O", 0.6895, 0.7343, 0.3808], ["O", 0.7233, 0.4125, 0.4022], ["Si", 0.3883, 0.9429, 0.5928], ["O", 0.0422, 0.9792, 0.6593], ["O", 0.6357, 0.0519, 0.4686], ["Si", 0.2304, 0.194, 0.7773], ["O", 0.2109, 0.7154, 0.3325], ["O", 0.2694, 0.8842, 0.5577], ["Ti", 0.6556, 0.6046, 0.2936], ["O", 0.2262, 0.4782, 0.6423], ["O", 0.7922, 0.261, 0.8151], ["O", 0.6632, 0.961, 0.37], ["Ti", 0.9227, 0.6441, 0.7099], ["O", 0.1388, 0.1399, 0.8243], ["O", 0.6567, 0.7535, 0.2854], ["Ti", 0.2283, 0.4644, 0.4114], ["Si", 0.0263, 0.9554, 0.602], ["O", 0.9356, 0.6767, 0.2375], ["Si", 0.745, 0.0834, 0.5061], ["O", 0.6586, 0.3347, 0.3146], ["O", 0.349, 0.3724, 0.6761], ["O", 0.8608, 0.7313, 0.8371], ["Si", 0.6597, 0.1403, 0.8303], ["O", 0.7385, 0.5299, 0.8938], ["Si", 0.1351, 0.9247, 0.3464], ["O", 0.0665, 0.0033, 0.3646], ["Si", 0.8676, 0.8019, 0.7864], ["O", 0.8675, 0.2171, 0.6395], ["Si", 0.1889, 0.7533, 0.5292], ["O", 0.5582, 0.5146, 0.5296], ["O", 0.2604, 0.024, 0.3178], ["Si", 0.1868, 0.1992, 0.5511], ["O", 0.6505, 0.334, 0.5426], ["O", 0.4323, 0.9479, 0.3644], ["O", 0.6237, 0.0292, 0.7904], ["O", 0.001, 0.8197, 0.5852], ["O", 0.1508, 0.0684, 0.5769], ["O", 0.2814, 0.9789, 0.2196], ["Si", 0.7712, 0.893, 0.5667], ["O", 0.7238, 0.7217, 0.7648], ["O", 0.3009, 0.0225, 0.4694], ["Si", 0.087, 0.0617, 0.4179], ["O", 0.9996, 0.1197, 0.43], ["O", 0.2753, 0.6972, 0.5112], ["O", 0.5525, 0.5079, 0.4206], ["O", 0.6899, 0.0743, 0.7002], ["O", 0.1274, 0.7822, 0.4831], ["Ti", 0.0798, 0.5763, 0.3614], ["O", 0.5064, 0.1153, 0.7397], ["Si", 0.0483, 0.0965, 0.6883], ["O", 0.0626, 0.9504, 0.4562], ["O", 0.7521, 0.5626, 0.7097], ["Si", 0.5202, 0.7772, 0.5976], ["O", 0.455, 0.7277, 0.3459], ["O", 0.3054, 0.2282, 0.5153], ["O", 0.3422, 0.934, 0.6478], ["O", 0.5069, 0.6958, 0.5495], ["Si", 0.9204, 0.2845, 0.7896], ["Si", 0.0155, 0.2184, 0.4723], ["O", 0.3209, 0.3987, 0.3846], ["H", 0.188, 0.2122, 0.2688], ["H", 0.2135, 0.8956, 0.2272], ["H", 0.7751, 0.3193, 0.2423], ["H", 0.8867, 0.5954, 0.2228], ["H", 0.9114, 0.9549, 0.8914], ["H", 0.1485, 0.9871, 0.8349], ["H", 0.6498, 0.4709, 0.8923], ["H", 0.7333, 0.0703, 0.8878]]}, "structure_after_r2scan": {"lattice_angstrom": [[12.271, 0.0, 0.0], [-6.135, 10.627, 0.0], [0.0, 0.0, 27.93]], "sites_fractional": [["Mo", 0.2144, 0.6608, 0.0584], ["Te", 0.8804, 0.3224, 0.994], ["Te", 0.8804, 0.3219, 0.1249], ["Mo", 0.385, 0.9884, 0.0583], ["Te", 0.0463, 0.6542, 0.9933], ["Te", 0.0492, 0.6573, 0.124], ["Mo", 0.2144, 0.1609, 0.0592], ["Te", 0.8798, 0.8227, 0.9933], ["Te", 0.8817, 0.8231, 0.1244], ["Mo", 0.3855, 0.4891, 0.0592], ["Te", 0.049, 0.1579, 0.9945], ["Te", 0.0477, 0.1559, 0.1245], ["Mo", 0.5419, 0.8169, 0.0585], ["Te", 0.2138, 0.4884, 0.9964], ["Te", 0.2142, 0.4902, 0.1217], ["Mo", 0.5419, 0.3171, 0.0604], ["Te", 0.2135, 0.9894, 0.9958], ["Te", 0.2127, 0.9871, 0.1205], ["Mo", 0.7142, 0.6619, 0.0592], ["Te", 0.382, 0.3226, 0.9943], ["Te", 0.3797, 0.3227, 0.1251], ["Mo", 0.8864, 0.9896, 0.059], ["Te", 0.5472, 0.6547, 0.9936], ["Te", 0.5472, 0.6562, 0.1244], ["Mo", 0.7134, 0.161, 0.0593], ["Te", 0.3806, 0.8223, 0.9929], ["Te", 0.3806, 0.8224, 0.1237], ["Mo", 0.8865, 0.4889, 0.0597], ["Te", 0.5474, 0.1576, 0.994], ["Te", 0.5451, 0.153, 0.1247], ["Mo", 0.0414, 0.8168, 0.0581], ["Te", 0.7139, 0.4878, 0.9985], ["Te", 0.7152, 0.4912, 0.1221], ["Mo", 0.0425, 0.3181, 0.0595], ["Te", 0.7149, 0.9901, 0.9969], ["Te", 0.7136, 0.9884, 0.1214], ["O", 0.131, 0.1391, 0.7336], ["Si", 0.5978, 0.672, 0.5262], ["Si", 0.5487, 0.2361, 0.5904], ["O", 0.2398, 0.6892, 0.6704], ["O", 0.8702, 0.1982, 0.4865], ["Si", 0.6699, 0.6527, 0.428], ["O", 0.4303, 0.8221, 0.4397], ["O", 0.3089, 0.3651, 0.7658], ["O", 0.6362, 0.7154, 0.4721], ["O", 0.9204, 0.9651, 0.7973], ["O", 0.3342, 0.562, 0.7176], ["O", 0.2229, 0.641, 0.4184], ["O", 0.7262, 0.7538, 0.5571], ["O", 0.9794, 0.6513, 0.6484], ["O", 0.1594, 0.8089, 0.722], ["O", 0.5091, 0.1447, 0.8299], ["Si", 0.9779, 0.5443, 0.8021], ["Si", 0.3248, 0.1695, 0.4644], ["Si", 0.2205, 0.3498, 0.6373], ["O", 0.6055, 0.1781, 0.3863], ["O", 0.0929, 0.2265, 0.6547], ["O", 0.1125, 0.4541, 0.3652], ["O", 0.6261, 0.4898, 0.2488], ["O", 0.9462, 0.5507, 0.7454], ["O", 0.9508, 0.0522, 0.8853], ["O", 0.0335, 0.812, 0.3114], ["Si", 0.6136, 0.3081, 0.3704], ["O", 0.7069, 0.3405, 0.2237], ["Si", 0.2809, 0.8283, 0.6909], ["O", 0.0607, 0.6601, 0.5606], ["Si", 0.9599, 0.6752, 0.5932], ["Si", 0.8116, 0.1453, 0.6966], ["O", 0.97, 0.7919, 0.7626], ["O", 0.8935, 0.0745, 0.702], ["Si", 0.3286, 0.6895, 0.4631], ["O", 0.4585, 0.2966, 0.5921], ["O", 0.2294, 0.1731, 0.4254], ["O", 0.1649, 0.8794, 0.3925], ["O", 0.5337, 0.5358, 0.7246], ["Ti", 0.1424, 0.831, 0.7924], ["Ti", 0.3197, 0.0911, 0.257], ["O", 0.4786, 0.3073, 0.3747], ["Si", 0.1596, 0.9077, 0.4486], ["Si", 0.4086, 0.0965, 0.7862], ["Si", 0.6111, 0.3527, 0.2611], ["O", 0.3072, 0.9487, 0.7961], ["O", 0.0578, 0.1781, 0.5196], ["O", 0.8702, 0.5401, 0.8366], ["Si", 0.7737, 0.2427, 0.6016], ["O", 0.9434, 0.1853, 0.8135], ["O", 0.4661, 0.2407, 0.2555], ["O", 0.8559, 0.3749, 0.5727], ["O", 0.3369, 0.1742, 0.7801], ["O", 0.2004, 0.1081, 0.2254], ["O", 0.6531, 0.88, 0.6087], ["O", 0.8223, 0.5694, 0.5728], ["O", 0.9669, 0.5783, 0.4118], ["Ti", 0.5694, 0.0208, 0.4056], ["Si", 0.382, 0.4602, 0.7216], ["O", 0.5164, 0.5134, 0.33], ["O", 0.7155, 0.136, 0.5605], ["Ti", 0.479, 0.3557, 0.5292], ["Si", 0.5394, 0.0067, 0.7344], ["O", 0.1068, 0.3566, 0.4566], ["O", 0.4407, 0.8685, 0.5904], ["O", 0.1085, 0.6753, 0.8125], ["O", 0.8281, 0.4741, 0.488], ["O", 0.2395, 0.3186, 0.5827], ["O", 0.6798, 0.5308, 0.7902], ["O", 0.6561, 0.2515, 0.6271], ["Si", 0.3049, 0.6044, 0.6661], ["O", 0.7972, 0.6376, 0.321], ["Si", 0.7925, 0.4435, 0.5429], ["Si", 0.9308, 0.6682, 0.2967], ["O", 0.4381, 0.6818, 0.6383], ["O", 0.7497, 0.9659, 0.5217], ["Si", 0.9917, 0.0914, 0.8302], ["O", 0.9678, 0.5653, 0.3142], ["Si", 0.4599, 0.4305, 0.3782], ["O", 0.8551, 0.2486, 0.7391], ["O", 0.6033, 0.0361, 0.8838], ["O", 0.417, 0.8755, 0.7173], ["O", 0.896, 0.9752, 0.5922], ["Ti", 0.6176, 0.8114, 0.345], ["O", 0.9813, 0.4151, 0.8081], ["O", 0.3483, 0.5694, 0.4603], ["O", 0.7927, 0.6395, 0.4394], ["Si", 0.8298, 0.5287, 0.4339], ["O", 0.0933, 0.9006, 0.8404], ["Si", 0.6774, 0.6069, 0.743], ["Si", 0.7632, 0.5798, 0.839], ["O", 0.4583, 0.0897, 0.5793], ["Ti", 0.3465, 0.7823, 0.3729], ["O", 0.4712, 0.2758, 0.471], ["O", 0.6871, 0.7417, 0.3828], ["O", 0.7201, 0.4173, 0.4032], ["Si", 0.3666, 0.9447, 0.594], ["O", 0.0303, 0.9825, 0.6636], ["O", 0.627, 0.0563, 0.4703], ["Si", 0.2309, 0.2143, 0.776], ["O", 0.2079, 0.7177, 0.3358], ["O", 0.254, 0.8867, 0.556], ["Ti", 0.6522, 0.6105, 0.2939], ["O", 0.2096, 0.4758, 0.6375], ["O", 0.7532, 0.2245, 0.8247], ["O", 0.6589, 0.9678, 0.3704], ["Ti", 0.9488, 0.6721, 0.7099], ["O", 0.1447, 0.1712, 0.8237], ["O", 0.6533, 0.7614, 0.2877], ["Ti", 0.2224, 0.4651, 0.4137], ["Si", 0.0118, 0.9551, 0.6063], ["O", 0.9192, 0.6704, 0.2386], ["Si", 0.7362, 0.0879, 0.5079], ["O", 0.6563, 0.3424, 0.3148], ["O", 0.3377, 0.3767, 0.6722], ["O", 0.8264, 0.7336, 0.84], ["Si", 0.6154, 0.1019, 0.8328], ["O", 0.6804, 0.5141, 0.8858], ["Si", 0.1279, 0.9291, 0.3438], ["O", 0.0609, 0.0086, 0.3631], ["Si", 0.8651, 0.8172, 0.791], ["O", 0.8436, 0.215, 0.6445], ["Si", 0.1769, 0.7555, 0.5274], ["O", 0.5423, 0.5208, 0.5318], ["O", 0.2533, 0.0253, 0.3151], ["Si", 0.1725, 0.1921, 0.5508], ["O", 0.6359, 0.3359, 0.5444], ["O", 0.4226, 0.9497, 0.3702], ["O", 0.5861, 0.0019, 0.7886], ["O", 0.9845, 0.8181, 0.5907], ["O", 0.1357, 0.0646, 0.5796], ["O", 0.3422, 0.9742, 0.2266], ["Si", 0.7586, 0.8967, 0.5695], ["O", 0.7361, 0.7549, 0.7588], ["O", 0.2966, 0.026, 0.4662], ["Si", 0.08, 0.0657, 0.4164], ["O", 0.9898, 0.1209, 0.4289], ["O", 0.2647, 0.6979, 0.513], ["O", 0.5491, 0.5139, 0.4221], ["O", 0.6598, 0.0496, 0.6994], ["O", 0.1225, 0.7855, 0.4798], ["Ti", 0.0738, 0.5787, 0.3635], ["O", 0.487, 0.1063, 0.7372], ["Si", 0.0351, 0.1045, 0.6895], ["O", 0.0578, 0.9552, 0.4549], ["O", 0.78, 0.6154, 0.7039], ["Si", 0.5057, 0.7847, 0.5966], ["O", 0.4492, 0.7267, 0.3485], ["O", 0.2912, 0.2188, 0.516], ["O", 0.3076, 0.9278, 0.6474], ["O", 0.4978, 0.7105, 0.547], ["Si", 0.8833, 0.2683, 0.7963], ["Si", 0.0052, 0.2167, 0.4724], ["O", 0.3181, 0.4041, 0.3864], ["H", 0.1824, 0.1758, 0.228], ["H", 0.2964, 0.8853, 0.2333], ["H", 0.7369, 0.2846, 0.2328], ["H", 0.8668, 0.5897, 0.2236], ["H", 0.9453, 0.9752, 0.8964], ["H", 0.1521, 0.9466, 0.8657], ["H", 0.6214, 0.5373, 0.8977], ["H", 0.6738, 0.0345, 0.8983]]}, "definitions": "The barrier for holes is the channel's valence edge less the insulator's, and that for electrons is the insulator's conduction edge less the channel's. By our own rule, the glass's valence edge passes over one filled level for every 20 anions, which in oxides usually puts it 0.2 to 0.7 eV under the highest, and with nitrogen can put it further. Its conduction edge passes over up to as many empty levels that are spread over fewer than ten atoms.", "run_times": ["r²SCAN and HSE06 on the channel in our DFT code, 2 runs (3 to 12 atoms): 17 to 235 s each on 16 vCPUs (AMD EPYC, Intel Xeon).", "melt, quench and vibrations of the glass with PET-MAD, 6 runs (120 atoms): 1,881 to 2,859 s each on 4 vCPUs (AMD EPYC).", "r²SCAN relaxation of the glass in our DFT code, 6 runs (120 atoms): 203 to 392 s each on 16 vCPUs (AMD EPYC).", "levels of the glass in our DFT code, once with HSE06 and twice with dielectric-dependent PBE0, 6 runs (120 atoms): 291 to 526 s each on 16 vCPUs (AMD EPYC, Intel Xeon).", "melt and quench of the film with PET-MAD, 16 runs (162 atoms): 2,437 to 8,293 s each on 4 vCPUs (AMD EPYC).", "relaxation of the sheet on the film with PET-MAD and D3, 16 runs (198 atoms): 532 to 1,060 s each on 4 vCPUs (AMD EPYC).", "r²SCAN+rVV10 relaxation of the stack in our DFT code, 16 runs (198 atoms): 106 to 205 s each on 16 vCPUs (AMD EPYC, Intel Xeon)."]}